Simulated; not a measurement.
{"formula": "K2PbPuS4", "space_group": "P2/m", "property": "magnetic ground state among collinear orders", "method": {"name": "r²SCAN+rVV10", "program": "dft", "known_error": "On compounds of Ce, Yb and the actinides in our tests, it told rightly whether a magnet has a net moment or is an antiferromagnet in 29 of 41, and gave moments to 30 of 43 that have no magnetic order."}, "notes": ["The moments are spins alone, and a site's is that within a sphere whose radius is about 0.4 of its atom's shortest bond.", "A label such as S1 counts that element's sites, in the structure's order.", "The values with spin–orbit coupling rest on a further run, with no atom moved and the spins started along c. All the others leave it out. A small change in an actinide's spin doesn't show that the coupling matters little.", "A partly filled 5f shell has several states in r²SCAN, and a calculation can end in one that is up to 0.1 eV per atom above the lowest, with another gap and another ranking of the magnetic orders.", "The moments on plutonium are the spins alone, without the orbital moment, which opposes the spin and is usually as large or larger. The real moments on plutonium, and their order, may be quite different, or they may vanish. With five 5f electrons plutonium's real moment is about 1 μB at most, and with six it is zero, so a larger spin here doesn't mean a larger real moment.", "r²SCAN puts the filled 5f levels of plutonium too high and the empty ones too low, so the real gap may be much wider than r²SCAN's."], "caution": "Some of these results are doubtful; see the notes after them.", "values": {"magnetic_order": "antiferromagnetic", "kind_of_order_is_decided_in_this_method": true, "net_moment_μB_per_formula_unit": 0.0, "site_moments_μB": {"Pu": [4.09, -4.09], "S1": [0.08, -0.08], "S2": [0.08, -0.08]}, "with_spin_orbit": {"sizes_of_spin_moments_μB": {"Pu": 3.88}}, "without_it_on_the_same_k_points": {"sizes_of_spin_moments_μB": {"Pu": 4.09}}, "list_of_orders": [{"order": "the ground state's order (spins opposed in none of the Pu–Pu pairs at 4.15 Å, all at 7.27 Å and none at 7.56 Å)", "energy_meV_per_magnetic_atom": -1.6}, {"order": "spins opposed in none of the Pu–Pu pairs at 4.15 Å, all at 7.27 Å and half at 7.56 Å", "energy_meV_per_magnetic_atom": -1.5}, {"order": "spins opposed in none of the Pu–Pu pairs at 4.15 Å, all at 7.27 Å and all at 7.56 Å", "energy_meV_per_magnetic_atom": -1.4}, {"order": "parallel spins", "energy_meV_per_magnetic_atom": 0}, {"order": "spins opposed in all of the Pu–Pu pairs at 4.15 Å, all at 7.27 Å and all at 7.56 Å", "energy_meV_per_magnetic_atom": 2.7}]}, "structure": {"cell": {"a": 7.267, "b": 4.152, "c": 7.562, "beta": 108.1}, "sites": [["K", "1a", 0, 0, 0], ["K", "1e", 0.5, 0.5, 0], ["Pb", "1f", 0, 0.5, 0.5], ["Pu", "1g", 0.5, 0, 0.5], ["S", "2m", 0.2648, 0, 0.7099], ["S", "2n", 0.2849, 0.5, 0.2964]], "relaxed_in": "r²SCAN+rVV10", "starting_structure": "a calculated one from the Alexandria database"}, "ground_state": {"method": "r²SCAN+rVV10", "program": "dft", "energy_above_hull_meV_per_atom": 0}, "notes_on_the_results": {"notes": ["A run with spin–orbit coupling can settle in several states, so it was started both afresh and from the saved density of a run without the coupling. The start from the density gives the values with the coupling, since it ended 21 meV per Pu atom below the fresh start, which had a gap of 0.50 eV. These starts can't rule out a still lower state. Each run that read the density was on the DFT code, and its time includes a repeat of the run that saved it.", "By their coarse meshes of k-points, the list's energies can be several meV off.", "Spins are parallel out to 4.15 Å, and opposed in all of the Pu–Pu pairs at 7.27 Å and in none at 7.56 Å. The spins form alternating (100) layers, 6.9 Å apart.", "This is the lowest state found from ten collinear starts. The list's distances and energies, per Pu, are from rougher runs with fewer k-points, on the structure relaxed from parallel spins. With the full k-points, and relaxed only where that promised a gain, this state lies 1.5 meV per Pu below parallel spins. Relaxing this order promised next to no gain, so its structure is the one to which the parallel start relaxed. The list leaves out further states, from +0.1 up."]}}